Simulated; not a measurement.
{"series": "Capture at the levels of v_Ge–v_Ge in germanium", "what_changes": "the charge", "about": "These values are gathered from the members' own records, and the series may have further members that aren't given here. A pair of members is compared in the methods that have both. The methods disagree on it if two put it in opposite orders, each by more than any stated margin, and it's otherwise too close to tell if one is within that margin. Signs are counted likewise. A percentage is null where the mean size is within the margin. Agreement between methods doesn't show that they're right.", "quantities": [{"quantity": "the level above the valence band, in eV", "methods_and_checks": ["DFT, in supercells of 120 to 224 sites, with the screened hybrid HSE06, r²SCAN with 1/ε∞ of exact exchange (DD-r²SCAN), the middle-range hybrid HISS and plain r²SCAN. Each has its own band edges and its own curves, along the line between the two charges' minima. A small v is a vacancy. HSE06's levels passed their lab check, missing 55 measured ones, mostly in Si, Ge and GaN, by 0.13 eV on average (10% of the gap), while HISS's and r²SCAN's failed it. HSE06's differences within a host missed by 0.14 eV, nearly their own mean size, its only three in oxides were about 0.4 eV too shallow, and no gate oxide or silicon nitride was checked."], "members": [{"member": "(-1/-2)", "note": "Its own record has further notes.", "HSE06": 0.32}, {"member": "(-2/-3)", "note": "Its own record has further notes.", "HSE06": 0.51, "DD-r²SCAN": 0.46, "HISS": 0.67}]}, {"quantity": "the mean of the two charges' relaxation energies, in eV", "methods_and_checks": ["DFT, in supercells of 120 to 224 sites, with the screened hybrid HSE06, r²SCAN with 1/ε∞ of exact exchange (DD-r²SCAN), the middle-range hybrid HISS and plain r²SCAN. Each has its own band edges and its own curves, along the line between the two charges' minima. A small v is a vacancy. These missed their lab check: 20 in HSE06, mostly in GaN, were too large by 0.17 eV on average (53% of their mean), as an offset and not a factor, though changes within a host were good to 28%."], "members": [{"member": "(-1/-2)", "note": "Its own record has further notes."}, {"member": "(-2/-3)", "note": "Its own record has further notes."}]}, {"quantity": "the classical barrier to capturing an electron, in eV, where the level is in the gap and the curves give one under 2.5", "methods_and_checks": ["DFT, in supercells of 120 to 224 sites, with the screened hybrid HSE06, r²SCAN with 1/ε∞ of exact exchange (DD-r²SCAN), the middle-range hybrid HISS and plain r²SCAN. Each has its own band edges and its own curves, along the line between the two charges' minima. A small v is a vacancy. These missed their lab check: half of 16 in HSE06 were 0.12 to 2.3 eV where the measured activation energy is under 0.09, so a high one doesn't show that the real capture is slow."], "members": [{"member": "(-1/-2)", "note": "Its own record has further notes. HSE06's is over 2.5. DD-r²SCAN's rests on an extended curve."}, {"member": "(-2/-3)", "note": "Its own record has further notes. HSE06's and DD-r²SCAN's rest on an extended curve."}]}]}